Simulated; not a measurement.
{"material": "amorphous Mg₀.₆Zr₀.₄O₁.₄ on 4H-SiC", "family": "amorphous insulators on GaN and silicon carbide", "design": {"channel": "4H-SiC", "host": "Mg", "guest": "Zr", "share": 0.4, "nitrogen": 0}, "what": "one periodic stack of amorphous Mg₀.₆Zr₀.₄O₁.₄ and 4H-SiC(0001), with two interfaces", "formula": "Mg27Zr18C120H24O75Si120", "method": "Quenched from the melt with the learned potential PET-MAD, and partly relaxed in r²SCAN with the channel's inner planes held. The barriers use this stack's line-up, HSE06 edges for the channel, and dielectric-dependent PBE0 edges for the vibrating glass. The channel is two mirrored halves, whose backs are capped with hydrogen and face each other across a gap.", "check_against_measurements": {"summary": "Barriers for holes were compared with 18 photoemission values from three groups, mostly of simple oxides on GaN. A change of insulator within one group's values was 0.63 eV off, against 1.03 eV for predicting no change, but among the metal oxides alone it was hardly better than predicting no change. Barriers for electrons failed the same check (1.6 eV off, no better than no change), and oxynitrides, the interface's own dipole and the other properties are unchecked.", "properties": {"barrier for holes": {"bar": "missed, with an error in a change of 0.63 eV, where 0.5 was allowed and predicting no change gives 1.03", "least_change_taken_as_resolved": "0.65 eV"}}, "failed": {"barrier for electrons": "an error in a change of 1.63 eV, against a bar of 0.50 and 1.60 for predicting no change"}}, "known_limit": "Against 12 measured cases on GaN and SiC, ten of this method's conduction edges were within about 0.8 eV, as often high as low. MgO's was about 3 eV too low, and that of an oxide of Al and Ti 1.5 eV too high. So a change in the barrier for electrons between insulators was no better than predicting none.", "caveats": ["By our own rule, a cell is partly crystallised if its cations' strongest Bragg peak is over half a perfect crystal's. Glassy ones have 0.15 to 0.4 of it, and some lie between.", "The hybrid's gaps of these glasses can miss those of real films by about 2 eV either way. Silica's is 9.9 eV against a measured 8.9 (Afanas'ev and Stesmans, 2000), and MgO's barriers on GaN are 2.3 eV for holes and 0.1 for electrons, against a measured 1.2 and 2.8 (Supardan and colleagues, 2019)."], "why_null": "On GaN, this method put the conduction edge about 3 eV too low for MgO, and 1.5 eV too high for an oxide of Al and Ti, so it gives no barrier for electrons for insulators like those.", "quench_ps": 13.8, "partly_crystallised": false, "strongest_bragg_peak_of_the_cations": 0.383, "barriers_ev": {"electrons": null, "holes": 3.03}, "r2scan_gap_at_one_k_point_ev": 1.817, "largest_force_left_ev_angstrom": 0.098, "structure_from_learned_potential": {"lattice_angstrom": [[9.228, 5.328, 0.0], [-9.228, 5.328, 0.0], [0.0, 0.0, 46.022]], "sites_fractional": [["Si", 0.9973, 0.4983, 0.5954], ["Si", 0.1638, 0.8319, 0.5958], ["Si", 0.0029, 0.9993, 0.5956], ["Si", 0.1668, 0.3337, 0.5957], ["Si", 0.3295, 0.6629, 0.5961], ["Si", 0.3318, 0.1676, 0.5959], ["Si", 0.4989, 0.4976, 0.5964], ["Si", 0.6648, 0.8309, 0.5954], ["Si", 0.4961, 0.9986, 0.5963], ["Si", 0.6644, 0.3312, 0.5943], ["Si", 0.8349, 0.6681, 0.5958], ["Si", 0.8306, 0.1639, 0.5947], ["C", 0.1643, 0.6646, 0.5822], ["C", 0.3312, 0.0002, 0.5824], ["C", 0.1673, 0.1685, 0.5819], ["C", 0.3336, 0.4991, 0.5821], ["C", 0.4972, 0.8316, 0.5825], ["C", 0.4981, 0.3326, 0.5819], ["C", 0.6653, 0.6642, 0.5827], ["C", 0.8325, 0.9981, 0.5819], ["C", 0.6638, 0.1635, 0.5816], ["C", 0.8324, 0.4995, 0.5817], ["C", 0.9997, 0.8322, 0.5813], ["C", 0.9989, 0.3322, 0.5823], ["Si", 0.1661, 0.6663, 0.541], ["Si", 0.3328, 0.0001, 0.5411], ["Si", 0.1669, 0.1671, 0.5409], ["Si", 0.3337, 0.4999, 0.541], ["Si", 0.4994, 0.8331, 0.5412], ["Si", 0.4993, 0.3333, 0.5408], ["Si", 0.6663, 0.6661, 0.5411], ["Si", 0.8331, 0.9995, 0.5409], ["Si", 0.6658, 0.1656, 0.5407], ["Si", 0.8335, 0.5003, 0.5408], ["Si", 0.9999, 0.833, 0.5408], ["Si", 1.0, 0.3332, 0.5409], ["C", 0.1667, 0.5, 0.5272], ["C", 0.3333, 0.8333, 0.5272], ["C", 0.1667, 1.0, 0.5272], ["C", 0.3333, 0.3333, 0.5272], ["C", 0.5, 0.6667, 0.5272], ["C", 0.5, 0.1667, 0.5272], ["C", 0.6667, 0.5, 0.5272], ["C", 0.8333, 0.8333, 0.5272], ["C", 0.6667, 1.0, 0.5272], ["C", 0.8333, 0.3333, 0.5272], ["C", 0.0, 0.6667, 0.5272], ["C", 0.0, 0.1667, 0.5272], ["Si", 0.1667, 0.5, 0.486], ["Si", 0.3333, 0.8333, 0.486], ["Si", 0.1667, 1.0, 0.486], ["Si", 0.3333, 0.3333, 0.486], ["Si", 0.5, 0.6667, 0.486], ["Si", 0.5, 0.1667, 0.486], ["Si", 0.6667, 0.5, 0.486], ["Si", 0.8333, 0.8333, 0.486], ["Si", 0.6667, 1.0, 0.486], ["Si", 0.8333, 0.3333, 0.486], ["Si", 0.0, 0.6667, 0.486], ["Si", 0.0, 0.1667, 0.486], ["C", 0.1667, 0.6667, 0.4723], ["C", 0.3333, 0.0, 0.4723], ["C", 0.1667, 0.1667, 0.4723], ["C", 0.3333, 0.5, 0.4723], ["C", 0.5, 0.8333, 0.4723], ["C", 0.5, 0.3333, 0.4723], ["C", 0.6667, 0.6667, 0.4723], ["C", 0.8333, 0.0, 0.4723], ["C", 0.6667, 0.1667, 0.4723], ["C", 0.8333, 0.5, 0.4723], ["C", 0.0, 0.8333, 0.4723], ["C", 0.0, 0.3333, 0.4723], ["Si", 0.1667, 0.6667, 0.4313], ["Si", 0.3333, 0.0, 0.4313], ["Si", 0.1667, 0.1667, 0.4313], ["Si", 0.3333, 0.5, 0.4313], ["Si", 0.5, 0.8333, 0.4313], ["Si", 0.5, 0.3333, 0.4313], ["Si", 0.6667, 0.6667, 0.4313], ["Si", 0.8333, 0.0, 0.4313], ["Si", 0.6667, 0.1667, 0.4313], ["Si", 0.8333, 0.5, 0.4313], ["Si", 0.0, 0.8333, 0.4313], ["Si", 0.0, 0.3333, 0.4313], ["C", 1.0, 0.5, 0.4178], ["C", 0.1667, 0.8333, 0.4178], ["C", 0.0, 0.0, 0.4178], ["C", 0.1667, 0.3333, 0.4178], ["C", 0.3333, 0.6667, 0.4178], ["C", 0.3333, 0.1667, 0.4178], ["C", 0.5, 0.5, 0.4178], ["C", 0.6667, 0.8333, 0.4178], ["C", 0.5, 1.0, 0.4178], ["C", 0.6667, 0.3333, 0.4178], ["C", 0.8333, 0.6667, 0.4178], ["C", 0.8333, 0.1667, 0.4178], ["Si", 1.0, 0.5, 0.3766], ["Si", 0.1667, 0.8333, 0.3766], ["Si", 0.0, 0.0, 0.3766], ["Si", 0.1667, 0.3333, 0.3766], ["Si", 0.3333, 0.6667, 0.3766], ["Si", 0.3333, 0.1667, 0.3766], ["Si", 0.5, 0.5, 0.3766], ["Si", 0.6667, 0.8333, 0.3766], ["Si", 0.5, 1.0, 0.3766], ["Si", 0.6667, 0.3333, 0.3766], ["Si", 0.8333, 0.6667, 0.3766], ["Si", 0.8333, 0.1667, 0.3766], ["C", 0.1667, 0.6667, 0.3629], ["C", 0.3333, 0.0, 0.3629], ["C", 0.1667, 0.1667, 0.3629], ["C", 0.3333, 0.5, 0.3629], ["C", 0.5, 0.8333, 0.3629], ["C", 0.5, 0.3333, 0.3629], ["C", 0.6667, 0.6667, 0.3629], ["C", 0.8333, 0.0, 0.3629], ["C", 0.6667, 0.1667, 0.3629], ["C", 0.8333, 0.5, 0.3629], ["C", 0.0, 0.8333, 0.3629], ["C", 0.0, 0.3333, 0.3629], ["H", 0.1667, 0.6667, 0.3397], ["H", 0.3333, 0.0, 0.3397], ["H", 0.1667, 0.1667, 0.3397], ["H", 0.3333, 0.5, 0.3397], ["H", 0.5, 0.8333, 0.3397], ["H", 0.5, 0.3333, 0.3397], ["H", 0.6667, 0.6667, 0.3397], ["H", 0.8333, 0.0, 0.3397], ["H", 0.6667, 0.1667, 0.3397], ["H", 0.8333, 0.5, 0.3397], ["H", 0.0, 0.8333, 0.3397], ["H", 0.0, 0.3333, 0.3397], ["Si", 0.002, 0.5039, 0.9993], ["Si", 0.1676, 0.8349, 0.9995], ["Si", 0.0024, 0.0019, 0.9993], ["Si", 0.1671, 0.3363, 0.9989], ["Si", 0.3338, 0.6694, 0.9979], ["Si", 0.3337, 0.1688, 0.9992], ["Si", 0.499, 0.5007, 0.9999], ["Si", 0.6636, 0.8327, 0.0008], ["Si", 0.503, 0.0048, 0.9988], ["Si", 0.6667, 0.336, 0.9997], ["Si", 0.8344, 0.6705, 0.0002], ["Si", 0.8341, 0.1702, 0.0003], ["C", 0.1675, 0.6691, 0.0134], ["C", 0.3352, 0.003, 0.0129], ["C", 0.1675, 0.1686, 0.0128], ["C", 0.3336, 0.5018, 0.0131], ["C", 0.4993, 0.8368, 0.0131], ["C", 0.4996, 0.3338, 0.0132], ["C", 0.6661, 0.6668, 0.0139], ["C", 0.8348, 0.0019, 0.0131], ["C", 0.6677, 0.1704, 0.0135], ["C", 0.8333, 0.5022, 0.0131], ["C", 0.0008, 0.8359, 0.0135], ["C", 0.0008, 0.3359, 0.0133], ["Si", 0.167, 0.6671, 0.0543], ["Si", 0.3338, 0.0004, 0.0542], ["Si", 0.1669, 0.167, 0.0543], ["Si", 0.3332, 0.5005, 0.0542], ["Si", 0.4992, 0.8338, 0.0543], ["Si", 0.4997, 0.3332, 0.0545], ["Si", 0.6663, 0.6664, 0.0548], ["Si", 0.8339, 0.0004, 0.0545], ["Si", 0.6667, 0.1672, 0.0546], ["Si", 0.8334, 0.5003, 0.0544], ["Si", 0.0002, 0.8338, 0.0546], ["Si", 0.0005, 0.3341, 0.0544], ["C", 0.1667, 0.5, 0.0683], ["C", 0.3333, 0.8333, 0.0683], ["C", 0.1667, 1.0, 0.0683], ["C", 0.3333, 0.3333, 0.0683], ["C", 0.5, 0.6667, 0.0683], ["C", 0.5, 0.1667, 0.0683], ["C", 0.6667, 0.5, 0.0683], ["C", 0.8333, 0.8333, 0.0683], ["C", 0.6667, 1.0, 0.0683], ["C", 0.8333, 0.3333, 0.0683], ["C", 0.0, 0.6667, 0.0683], ["C", 0.0, 0.1667, 0.0683], ["Si", 0.1667, 0.5, 0.1094], ["Si", 0.3333, 0.8333, 0.1094], ["Si", 0.1667, 1.0, 0.1094], ["Si", 0.3333, 0.3333, 0.1094], ["Si", 0.5, 0.6667, 0.1094], ["Si", 0.5, 0.1667, 0.1094], ["Si", 0.6667, 0.5, 0.1094], ["Si", 0.8333, 0.8333, 0.1094], ["Si", 0.6667, 1.0, 0.1094], ["Si", 0.8333, 0.3333, 0.1094], ["Si", 0.0, 0.6667, 0.1094], ["Si", 0.0, 0.1667, 0.1094], ["C", 0.1667, 0.6667, 0.1231], ["C", 0.3333, 0.0, 0.1231], ["C", 0.1667, 0.1667, 0.1231], ["C", 0.3333, 0.5, 0.1231], ["C", 0.5, 0.8333, 0.1231], ["C", 0.5, 0.3333, 0.1231], ["C", 0.6667, 0.6667, 0.1231], ["C", 0.8333, 0.0, 0.1231], ["C", 0.6667, 0.1667, 0.1231], ["C", 0.8333, 0.5, 0.1231], ["C", 0.0, 0.8333, 0.1231], ["C", 0.0, 0.3333, 0.1231], ["Si", 0.1667, 0.6667, 0.1641], ["Si", 0.3333, 0.0, 0.1641], ["Si", 0.1667, 0.1667, 0.1641], ["Si", 0.3333, 0.5, 0.1641], ["Si", 0.5, 0.8333, 0.1641], ["Si", 0.5, 0.3333, 0.1641], ["Si", 0.6667, 0.6667, 0.1641], ["Si", 0.8333, 0.0, 0.1641], ["Si", 0.6667, 0.1667, 0.1641], ["Si", 0.8333, 0.5, 0.1641], ["Si", 0.0, 0.8333, 0.1641], ["Si", 0.0, 0.3333, 0.1641], ["C", 1.0, 0.5, 0.1777], ["C", 0.1667, 0.8333, 0.1777], ["C", 0.0, 0.0, 0.1777], ["C", 0.1667, 0.3333, 0.1777], ["C", 0.3333, 0.6667, 0.1777], ["C", 0.3333, 0.1667, 0.1777], ["C", 0.5, 0.5, 0.1777], ["C", 0.6667, 0.8333, 0.1777], ["C", 0.5, 1.0, 0.1777], ["C", 0.6667, 0.3333, 0.1777], ["C", 0.8333, 0.6667, 0.1777], ["C", 0.8333, 0.1667, 0.1777], ["Si", 1.0, 0.5, 0.2188], ["Si", 0.1667, 0.8333, 0.2188], ["Si", 0.0, 0.0, 0.2188], ["Si", 0.1667, 0.3333, 0.2188], ["Si", 0.3333, 0.6667, 0.2188], ["Si", 0.3333, 0.1667, 0.2188], ["Si", 0.5, 0.5, 0.2188], ["Si", 0.6667, 0.8333, 0.2188], ["Si", 0.5, 1.0, 0.2188], ["Si", 0.6667, 0.3333, 0.2188], ["Si", 0.8333, 0.6667, 0.2188], ["Si", 0.8333, 0.1667, 0.2188], ["C", 0.1667, 0.6667, 0.2325], ["C", 0.3333, 0.0, 0.2325], ["C", 0.1667, 0.1667, 0.2325], ["C", 0.3333, 0.5, 0.2325], ["C", 0.5, 0.8333, 0.2325], ["C", 0.5, 0.3333, 0.2325], ["C", 0.6667, 0.6667, 0.2325], ["C", 0.8333, 0.0, 0.2325], ["C", 0.6667, 0.1667, 0.2325], ["C", 0.8333, 0.5, 0.2325], ["C", 0.0, 0.8333, 0.2325], ["C", 0.0, 0.3333, 0.2325], ["H", 0.1667, 0.6667, 0.2558], ["H", 0.3333, 0.0, 0.2558], ["H", 0.1667, 0.1667, 0.2558], ["H", 0.3333, 0.5, 0.2558], ["H", 0.5, 0.8333, 0.2558], ["H", 0.5, 0.3333, 0.2558], ["H", 0.6667, 0.6667, 0.2558], ["H", 0.8333, 0.0, 0.2558], ["H", 0.6667, 0.1667, 0.2558], ["H", 0.8333, 0.5, 0.2558], ["H", 0.0, 0.8333, 0.2558], ["H", 0.0, 0.3333, 0.2558], ["Mg", 0.4857, 0.3, 0.7752], ["Zr", 0.3025, 0.8006, 0.711], ["O", 0.7787, 0.2218, 0.7994], ["O", 0.1711, 0.3049, 0.8415], ["O", 0.496, 0.4851, 0.633], ["O", 0.0045, 0.004, 0.9625], ["O", 0.509, 0.4983, 0.9641], ["O", 0.0479, 0.4707, 0.7994], ["O", 0.1628, 0.3344, 0.9634], ["O", 0.7839, 0.7986, 0.7456], ["O", 0.3327, 0.1733, 0.9625], ["Mg", 0.8463, 0.5176, 0.9427], ["O", 0.5896, 0.4669, 0.7443], ["Zr", 0.5906, 0.0594, 0.7675], ["O", 0.2931, 0.468, 0.7688], ["O", 0.6638, 0.827, 0.9656], ["Zr", 0.8456, 0.9662, 0.773], ["O", 0.6638, 0.8328, 0.6313], ["O", 0.14, 0.6555, 0.6833], ["O", 0.8576, 0.0673, 0.8443], ["O", 0.9011, 0.3424, 0.8569], ["O", 0.8139, 0.8347, 0.9156], ["Mg", 0.7009, 0.4959, 0.8244], ["O", 0.4322, 0.2913, 0.6956], ["O", 0.5054, 0.1713, 0.9131], ["Zr", 0.8585, 0.0003, 0.8876], ["O", 0.8217, 0.3665, 0.9142], ["Mg", 0.3333, 0.9961, 0.9425], ["Zr", 0.6645, 0.3712, 0.7119], ["O", 0.6508, 0.528, 0.9139], ["Zr", 0.4187, 0.4859, 0.7287], ["Zr", 0.3204, 0.3313, 0.66], ["Mg", 0.3767, 0.0612, 0.8793], ["O", 0.3255, 0.6574, 0.6317], ["O", 0.8403, 0.5505, 0.7914], ["Mg", 0.788, 0.6252, 0.7569], ["O", 0.5096, 0.4131, 0.81], ["O", 0.31, 0.2568, 0.7481], ["Mg", 0.1302, 0.2751, 0.7621], ["Zr", 0.9837, 0.2932, 0.8252], ["O", 0.1821, 0.6394, 0.7403], ["O", 0.5108, 0.0249, 0.963], ["O", 0.8435, 0.5785, 0.8539], ["O", 0.8385, 0.676, 0.9642], ["O", 0.0154, 0.1532, 0.7945], ["O", 0.9387, 0.8812, 0.8639], ["Mg", 0.332, 0.981, 0.8162], ["O", 0.7453, 0.034, 0.739], ["O", 0.0071, 0.0022, 0.6302], ["O", 0.7029, 0.2177, 0.6936], ["O", 0.3213, 0.3143, 0.9102], ["Zr", 0.0398, 0.0239, 0.8307], ["O", 0.1808, 0.3495, 0.6318], ["Mg", 0.6617, 0.0406, 0.831], ["O", 0.1613, 0.8307, 0.6314], ["Zr", 0.8064, 0.315, 0.6569], ["Zr", 0.65, 0.8151, 0.713], ["O", 0.6668, 0.3259, 0.6294], ["O", 0.9391, 0.8811, 0.7999], ["Zr", 0.6853, 0.1789, 0.9333], ["Zr", 0.3156, 0.6773, 0.7761], ["O", 0.989, 0.3472, 0.6828], ["O", 0.9836, 0.3275, 0.7423], ["O", 0.4153, 0.8886, 0.7503], ["Mg", 0.3163, 0.9983, 0.651], ["O", 0.1676, 0.8475, 0.9643], ["Zr", 0.224, 0.1185, 0.7147], ["O", 0.0314, 0.1497, 0.9046], ["O", 0.3076, 0.4683, 0.6898], ["O", 0.4786, 0.6886, 0.7411], ["O", 0.1324, 0.6872, 0.8584], ["O", 0.2311, 0.7779, 0.8027], ["O", 0.0007, 0.5049, 0.964], ["O", 0.4808, 0.8316, 0.6905], ["O", 0.0274, 0.0904, 0.7367], ["O", 0.4614, 0.9693, 0.8474], ["Mg", 0.1682, 0.5058, 0.944], ["O", 0.841, 0.6697, 0.6313], ["Mg", 0.6674, 0.6751, 0.9436], ["Zr", 0.9795, 0.5081, 0.885], ["O", 0.8225, 0.1609, 0.9644], ["Mg", 0.0927, 0.8321, 0.8778], ["Mg", 0.182, 0.3341, 0.8861], ["O", 0.3277, 0.6631, 0.9633], ["Mg", 0.3524, 0.4504, 0.8148], ["O", 0.4816, 0.9895, 0.6321], ["Mg", 0.6772, 0.5808, 0.6576], ["Mg", 0.0041, 0.6689, 0.6533], ["Mg", 0.03, 0.5029, 0.7139], ["Mg", 0.1687, 0.5086, 0.6581], ["O", 0.6628, 0.2623, 0.7504], ["O", 0.7864, 0.4883, 0.677], ["O", 0.2689, 0.9671, 0.6967], ["Mg", 0.4921, 0.8241, 0.6485], ["O", 0.6676, 0.3395, 0.9631], ["Zr", 0.8724, 0.3955, 0.7707], ["O", 0.2147, 0.9616, 0.9074], ["O", 0.7196, 0.036, 0.911], ["O", 0.9931, 0.4939, 0.632], ["Zr", 0.9197, 0.1657, 0.7097], ["Mg", 0.1626, 0.1808, 0.9399], ["Mg", 0.0208, 0.6408, 0.8203], ["O", 0.6141, 0.6317, 0.695], ["O", 0.9652, 0.6723, 0.9088], ["Mg", 0.8198, 0.9888, 0.9476], ["O", 0.3787, 0.6425, 0.8164], ["O", 0.864, 0.5131, 0.7333], ["Mg", 0.8444, 0.9954, 0.6463], ["O", 0.6601, 0.9422, 0.7929], ["O", 0.4588, 0.1126, 0.7883], ["O", 0.3314, 0.1728, 0.6322], ["O", 0.8271, 0.1635, 0.6309], ["O", 0.8063, 0.9795, 0.6869], ["Mg", 0.8004, 0.6696, 0.8876], ["Zr", 0.4917, 0.3502, 0.9316], ["Mg", 0.3226, 0.7506, 0.8417], ["O", 0.1394, 0.4811, 0.9011], ["O", 0.2179, 0.0197, 0.8437], ["O", 0.1375, 0.1728, 0.6842], ["Mg", 0.0127, 0.8335, 0.939]]}, "structure_after_r2scan": {"lattice_angstrom": [[9.228, 5.328, 0.0], [-9.228, 5.328, 0.0], [0.0, 0.0, 46.022]], "sites_fractional": [["Si", 0.9975, 0.4979, 0.5954], ["Si", 0.1639, 0.8315, 0.5961], ["Si", 0.0035, 0.9993, 0.5958], ["Si", 0.1669, 0.3332, 0.5957], ["Si", 0.3296, 0.6627, 0.596], ["Si", 0.3319, 0.1675, 0.596], ["Si", 0.499, 0.4975, 0.5962], ["Si", 0.6649, 0.8303, 0.5953], ["Si", 0.4967, 0.9986, 0.5963], ["Si", 0.6652, 0.3323, 0.5944], ["Si", 0.8359, 0.6684, 0.5957], ["Si", 0.8306, 0.1641, 0.5946], ["C", 0.1645, 0.6646, 0.5823], ["C", 0.3314, 0.0, 0.5827], ["C", 0.1677, 0.1683, 0.582], ["C", 0.3335, 0.4989, 0.5822], ["C", 0.4976, 0.8316, 0.5825], ["C", 0.4984, 0.3323, 0.5821], ["C", 0.6656, 0.6641, 0.5827], ["C", 0.8327, 0.9981, 0.5821], ["C", 0.664, 0.1642, 0.5818], ["C", 0.8328, 0.4997, 0.5817], ["C", 0.0005, 0.8326, 0.5814], ["C", 0.9992, 0.3319, 0.5824], ["Si", 0.166, 0.6663, 0.541], ["Si", 0.3328, 0.0001, 0.5412], ["Si", 0.1671, 0.1671, 0.5409], ["Si", 0.3336, 0.4997, 0.541], ["Si", 0.4994, 0.8331, 0.5411], ["Si", 0.4993, 0.3331, 0.5408], ["Si", 0.6663, 0.6659, 0.5411], ["Si", 0.8332, 0.9995, 0.5409], ["Si", 0.6658, 0.1657, 0.5407], ["Si", 0.8337, 0.5003, 0.5408], ["Si", 0.0001, 0.8331, 0.5408], ["Si", 0.0001, 0.3331, 0.5409], ["C", 0.1667, 0.5, 0.5272], ["C", 0.3333, 0.8333, 0.5272], ["C", 0.1667, 1.0, 0.5272], ["C", 0.3333, 0.3333, 0.5272], ["C", 0.5, 0.6667, 0.5272], ["C", 0.5, 0.1667, 0.5272], ["C", 0.6667, 0.5, 0.5272], ["C", 0.8333, 0.8333, 0.5272], ["C", 0.6667, 1.0, 0.5272], ["C", 0.8333, 0.3333, 0.5272], ["C", 0.0, 0.6667, 0.5272], ["C", 0.0, 0.1667, 0.5272], ["Si", 0.1667, 0.5, 0.486], ["Si", 0.3333, 0.8333, 0.486], ["Si", 0.1667, 1.0, 0.486], ["Si", 0.3333, 0.3333, 0.486], ["Si", 0.5, 0.6667, 0.486], ["Si", 0.5, 0.1667, 0.486], ["Si", 0.6667, 0.5, 0.486], ["Si", 0.8333, 0.8333, 0.486], ["Si", 0.6667, 1.0, 0.486], ["Si", 0.8333, 0.3333, 0.486], ["Si", 0.0, 0.6667, 0.486], ["Si", 0.0, 0.1667, 0.486], ["C", 0.1667, 0.6667, 0.4723], ["C", 0.3333, 0.0, 0.4723], ["C", 0.1667, 0.1667, 0.4723], ["C", 0.3333, 0.5, 0.4723], ["C", 0.5, 0.8333, 0.4723], ["C", 0.5, 0.3333, 0.4723], ["C", 0.6667, 0.6667, 0.4723], ["C", 0.8333, 0.0, 0.4723], ["C", 0.6667, 0.1667, 0.4723], ["C", 0.8333, 0.5, 0.4723], ["C", 0.0, 0.8333, 0.4723], ["C", 0.0, 0.3333, 0.4723], ["Si", 0.1667, 0.6667, 0.4313], ["Si", 0.3333, 0.0, 0.4313], ["Si", 0.1667, 0.1667, 0.4313], ["Si", 0.3333, 0.5, 0.4313], ["Si", 0.5, 0.8333, 0.4313], ["Si", 0.5, 0.3333, 0.4313], ["Si", 0.6667, 0.6667, 0.4313], ["Si", 0.8333, 0.0, 0.4313], ["Si", 0.6667, 0.1667, 0.4313], ["Si", 0.8333, 0.5, 0.4313], ["Si", 0.0, 0.8333, 0.4313], ["Si", 0.0, 0.3333, 0.4313], ["C", 1.0, 0.5, 0.4178], ["C", 0.1667, 0.8333, 0.4178], ["C", 0.0, 0.0, 0.4178], ["C", 0.1667, 0.3333, 0.4178], ["C", 0.3333, 0.6667, 0.4178], ["C", 0.3333, 0.1667, 0.4178], ["C", 0.5, 0.5, 0.4178], ["C", 0.6667, 0.8333, 0.4178], ["C", 0.5, 1.0, 0.4178], ["C", 0.6667, 0.3333, 0.4178], ["C", 0.8333, 0.6667, 0.4178], ["C", 0.8333, 0.1667, 0.4178], ["Si", 1.0, 0.5, 0.3766], ["Si", 0.1667, 0.8333, 0.3766], ["Si", 0.0, 0.0, 0.3766], ["Si", 0.1667, 0.3333, 0.3766], ["Si", 0.3333, 0.6667, 0.3766], ["Si", 0.3333, 0.1667, 0.3766], ["Si", 0.5, 0.5, 0.3766], ["Si", 0.6667, 0.8333, 0.3766], ["Si", 0.5, 1.0, 0.3766], ["Si", 0.6667, 0.3333, 0.3766], ["Si", 0.8333, 0.6667, 0.3766], ["Si", 0.8333, 0.1667, 0.3766], ["C", 0.1667, 0.6667, 0.3629], ["C", 0.3333, 0.0, 0.3629], ["C", 0.1667, 0.1667, 0.3629], ["C", 0.3333, 0.5, 0.3629], ["C", 0.5, 0.8333, 0.3629], ["C", 0.5, 0.3333, 0.3629], ["C", 0.6667, 0.6667, 0.3629], ["C", 0.8333, 0.0, 0.3629], ["C", 0.6667, 0.1667, 0.3629], ["C", 0.8333, 0.5, 0.3629], ["C", 0.0, 0.8333, 0.3629], ["C", 0.0, 0.3333, 0.3629], ["H", 0.1667, 0.6667, 0.3397], ["H", 0.3333, 0.0, 0.3397], ["H", 0.1667, 0.1667, 0.3397], ["H", 0.3333, 0.5, 0.3397], ["H", 0.5, 0.8333, 0.3397], ["H", 0.5, 0.3333, 0.3397], ["H", 0.6667, 0.6667, 0.3397], ["H", 0.8333, 0.0, 0.3397], ["H", 0.6667, 0.1667, 0.3397], ["H", 0.8333, 0.5, 0.3397], ["H", 0.0, 0.8333, 0.3397], ["H", 0.0, 0.3333, 0.3397], ["Si", 0.002, 0.5025, 0.9997], ["Si", 0.1676, 0.8338, 0.9996], ["Si", 0.0026, 0.0006, 0.9997], ["Si", 0.1669, 0.3351, 0.9993], ["Si", 0.3337, 0.6679, 0.9981], ["Si", 0.3339, 0.1674, 0.9994], ["Si", 0.4992, 0.4991, 0.0002], ["Si", 0.6636, 0.8311, 0.0008], ["Si", 0.5031, 0.0029, 0.9991], ["Si", 0.667, 0.3343, 0.9999], ["Si", 0.8346, 0.6686, 0.0006], ["Si", 0.8341, 0.1687, 0.0007], ["C", 0.1677, 0.6682, 0.0135], ["C", 0.3353, 0.0017, 0.0129], ["C", 0.1678, 0.1677, 0.0129], ["C", 0.3339, 0.5007, 0.0132], ["C", 0.4995, 0.8352, 0.0131], ["C", 0.5, 0.3326, 0.0132], ["C", 0.6663, 0.6656, 0.0139], ["C", 0.8347, 0.0005, 0.0131], ["C", 0.6678, 0.1688, 0.0136], ["C", 0.8334, 0.5008, 0.0133], ["C", 0.001, 0.8346, 0.0136], ["C", 0.0008, 0.3347, 0.0135], ["Si", 0.167, 0.6669, 0.0543], ["Si", 0.3338, 0.0001, 0.0542], ["Si", 0.1669, 0.1668, 0.0544], ["Si", 0.3333, 0.5002, 0.0542], ["Si", 0.4992, 0.8335, 0.0542], ["Si", 0.4997, 0.3328, 0.0545], ["Si", 0.6663, 0.6662, 0.0548], ["Si", 0.8338, 0.0001, 0.0545], ["Si", 0.6666, 0.167, 0.0546], ["Si", 0.8333, 0.5, 0.0545], ["Si", 0.0001, 0.8335, 0.0546], ["Si", 0.0003, 0.3338, 0.0545], ["C", 0.1667, 0.5, 0.0683], ["C", 0.3333, 0.8333, 0.0683], ["C", 0.1667, 1.0, 0.0683], ["C", 0.3333, 0.3333, 0.0683], ["C", 0.5, 0.6667, 0.0683], ["C", 0.5, 0.1667, 0.0683], ["C", 0.6667, 0.5, 0.0683], ["C", 0.8333, 0.8333, 0.0683], ["C", 0.6667, 1.0, 0.0683], ["C", 0.8333, 0.3333, 0.0683], ["C", 0.0, 0.6667, 0.0683], ["C", 0.0, 0.1667, 0.0683], ["Si", 0.1667, 0.5, 0.1094], ["Si", 0.3333, 0.8333, 0.1094], ["Si", 0.1667, 1.0, 0.1094], ["Si", 0.3333, 0.3333, 0.1094], ["Si", 0.5, 0.6667, 0.1094], ["Si", 0.5, 0.1667, 0.1094], ["Si", 0.6667, 0.5, 0.1094], ["Si", 0.8333, 0.8333, 0.1094], ["Si", 0.6667, 1.0, 0.1094], ["Si", 0.8333, 0.3333, 0.1094], ["Si", 0.0, 0.6667, 0.1094], ["Si", 0.0, 0.1667, 0.1094], ["C", 0.1667, 0.6667, 0.1231], ["C", 0.3333, 0.0, 0.1231], ["C", 0.1667, 0.1667, 0.1231], ["C", 0.3333, 0.5, 0.1231], ["C", 0.5, 0.8333, 0.1231], ["C", 0.5, 0.3333, 0.1231], ["C", 0.6667, 0.6667, 0.1231], ["C", 0.8333, 0.0, 0.1231], ["C", 0.6667, 0.1667, 0.1231], ["C", 0.8333, 0.5, 0.1231], ["C", 0.0, 0.8333, 0.1231], ["C", 0.0, 0.3333, 0.1231], ["Si", 0.1667, 0.6667, 0.1641], ["Si", 0.3333, 0.0, 0.1641], ["Si", 0.1667, 0.1667, 0.1641], ["Si", 0.3333, 0.5, 0.1641], ["Si", 0.5, 0.8333, 0.1641], ["Si", 0.5, 0.3333, 0.1641], ["Si", 0.6667, 0.6667, 0.1641], ["Si", 0.8333, 0.0, 0.1641], ["Si", 0.6667, 0.1667, 0.1641], ["Si", 0.8333, 0.5, 0.1641], ["Si", 0.0, 0.8333, 0.1641], ["Si", 0.0, 0.3333, 0.1641], ["C", 1.0, 0.5, 0.1777], ["C", 0.1667, 0.8333, 0.1777], ["C", 0.0, 0.0, 0.1777], ["C", 0.1667, 0.3333, 0.1777], ["C", 0.3333, 0.6667, 0.1777], ["C", 0.3333, 0.1667, 0.1777], ["C", 0.5, 0.5, 0.1777], ["C", 0.6667, 0.8333, 0.1777], ["C", 0.5, 1.0, 0.1777], ["C", 0.6667, 0.3333, 0.1777], ["C", 0.8333, 0.6667, 0.1777], ["C", 0.8333, 0.1667, 0.1777], ["Si", 1.0, 0.5, 0.2188], ["Si", 0.1667, 0.8333, 0.2188], ["Si", 0.0, 0.0, 0.2188], ["Si", 0.1667, 0.3333, 0.2188], ["Si", 0.3333, 0.6667, 0.2188], ["Si", 0.3333, 0.1667, 0.2188], ["Si", 0.5, 0.5, 0.2188], ["Si", 0.6667, 0.8333, 0.2188], ["Si", 0.5, 1.0, 0.2188], ["Si", 0.6667, 0.3333, 0.2188], ["Si", 0.8333, 0.6667, 0.2188], ["Si", 0.8333, 0.1667, 0.2188], ["C", 0.1667, 0.6667, 0.2325], ["C", 0.3333, 0.0, 0.2325], ["C", 0.1667, 0.1667, 0.2325], ["C", 0.3333, 0.5, 0.2325], ["C", 0.5, 0.8333, 0.2325], ["C", 0.5, 0.3333, 0.2325], ["C", 0.6667, 0.6667, 0.2325], ["C", 0.8333, 0.0, 0.2325], ["C", 0.6667, 0.1667, 0.2325], ["C", 0.8333, 0.5, 0.2325], ["C", 0.0, 0.8333, 0.2325], ["C", 0.0, 0.3333, 0.2325], ["H", 0.1667, 0.6667, 0.2558], ["H", 0.3333, 0.0, 0.2558], ["H", 0.1667, 0.1667, 0.2558], ["H", 0.3333, 0.5, 0.2558], ["H", 0.5, 0.8333, 0.2558], ["H", 0.5, 0.3333, 0.2558], ["H", 0.6667, 0.6667, 0.2558], ["H", 0.8333, 0.0, 0.2558], ["H", 0.6667, 0.1667, 0.2558], ["H", 0.8333, 0.5, 0.2558], ["H", 0.0, 0.8333, 0.2558], ["H", 0.0, 0.3333, 0.2558], ["Mg", 0.5012, 0.2977, 0.7752], ["Zr", 0.3117, 0.7969, 0.7106], ["O", 0.7904, 0.2145, 0.7982], ["O", 0.1812, 0.3095, 0.842], ["O", 0.4959, 0.4856, 0.6331], ["O", 0.0056, 0.0023, 0.9629], ["O", 0.5102, 0.495, 0.9644], ["O", 0.057, 0.4626, 0.7995], ["O", 0.1616, 0.3329, 0.9639], ["O", 0.7969, 0.795, 0.744], ["O", 0.3337, 0.1711, 0.9626], ["Mg", 0.8466, 0.513, 0.9429], ["O", 0.6007, 0.4682, 0.7451], ["Zr", 0.6048, 0.0579, 0.7658], ["O", 0.3071, 0.4659, 0.7686], ["O", 0.6661, 0.8253, 0.9656], ["Zr", 0.856, 0.961, 0.7716], ["O", 0.6639, 0.8314, 0.6311], ["O", 0.1456, 0.653, 0.6834], ["O", 0.8619, 0.0566, 0.8438], ["O", 0.9056, 0.3312, 0.8567], ["O", 0.8186, 0.8313, 0.916], ["Mg", 0.7111, 0.487, 0.8245], ["O", 0.4357, 0.2981, 0.6961], ["O", 0.5097, 0.1694, 0.913], ["Zr", 0.8627, 0.9952, 0.8877], ["O", 0.8238, 0.362, 0.9145], ["Mg", 0.3342, 0.9921, 0.9425], ["Zr", 0.6765, 0.3797, 0.7118], ["O", 0.6539, 0.5251, 0.9144], ["Zr", 0.4283, 0.4828, 0.7284], ["Zr", 0.3237, 0.3344, 0.6596], ["Mg", 0.3877, 0.0533, 0.8788], ["O", 0.3265, 0.6571, 0.6316], ["O", 0.8506, 0.5416, 0.7918], ["Mg", 0.8019, 0.6245, 0.7576], ["O", 0.5189, 0.4054, 0.8106], ["O", 0.3233, 0.2522, 0.749], ["Mg", 0.1438, 0.2702, 0.7629], ["Zr", 0.9919, 0.2848, 0.8253], ["O", 0.1966, 0.636, 0.7402], ["O", 0.5117, 0.0229, 0.9631], ["O", 0.8434, 0.5636, 0.8556], ["O", 0.8383, 0.6719, 0.9644], ["O", 0.0257, 0.1432, 0.7949], ["O", 0.9425, 0.8711, 0.8642], ["Mg", 0.3416, 0.9758, 0.8151], ["O", 0.7622, 0.033, 0.738], ["O", 0.0085, 0.0037, 0.6303], ["O", 0.6798, 0.2165, 0.6911], ["O", 0.324, 0.3155, 0.9112], ["Zr", 0.0381, 0.0058, 0.8301], ["O", 0.1807, 0.3478, 0.6321], ["Mg", 0.668, 0.0328, 0.8292], ["O", 0.1627, 0.8301, 0.6317], ["Zr", 0.8037, 0.3115, 0.6567], ["Zr", 0.6611, 0.8119, 0.7119], ["O", 0.6687, 0.3316, 0.6298], ["O", 0.9364, 0.8643, 0.799], ["Zr", 0.6864, 0.174, 0.9338], ["Zr", 0.3344, 0.6772, 0.7754], ["O", 0.9852, 0.3397, 0.683], ["O", 0.9994, 0.3217, 0.742], ["O", 0.4259, 0.888, 0.7493], ["Mg", 0.3196, 0.9983, 0.6508], ["O", 0.1676, 0.8467, 0.9644], ["Zr", 0.2383, 0.1186, 0.7151], ["O", 0.0359, 0.1433, 0.9047], ["O", 0.3095, 0.4681, 0.6905], ["O", 0.4944, 0.6879, 0.7411], ["O", 0.1357, 0.6782, 0.8575], ["O", 0.2427, 0.7722, 0.8017], ["O", 0.0004, 0.5025, 0.9644], ["O", 0.4893, 0.8258, 0.6902], ["O", 0.0426, 0.0824, 0.7379], ["O", 0.4687, 0.9625, 0.847], ["Mg", 0.1675, 0.5038, 0.9445], ["O", 0.8436, 0.6706, 0.6312], ["Mg", 0.668, 0.6718, 0.9441], ["Zr", 0.9767, 0.4986, 0.885], ["O", 0.8226, 0.1583, 0.9647], ["Mg", 0.0982, 0.822, 0.8779], ["Mg", 0.1849, 0.3321, 0.8866], ["O", 0.3277, 0.6618, 0.9635], ["Mg", 0.3643, 0.4476, 0.8149], ["O", 0.4838, 0.9894, 0.6322], ["Mg", 0.6807, 0.5764, 0.6567], ["Mg", 0.005, 0.666, 0.6535], ["Mg", 0.0425, 0.4993, 0.7138], ["Mg", 0.1681, 0.508, 0.657], ["O", 0.6746, 0.2628, 0.7497], ["O", 0.8011, 0.4958, 0.6773], ["O", 0.2792, 0.9665, 0.6969], ["Mg", 0.4935, 0.823, 0.648], ["O", 0.6681, 0.3359, 0.9632], ["Zr", 0.8857, 0.3901, 0.77], ["O", 0.2271, 0.9538, 0.9059], ["O", 0.7256, 0.0335, 0.9112], ["O", 0.9938, 0.4924, 0.632], ["Zr", 0.947, 0.1622, 0.7085], ["Mg", 0.1651, 0.1816, 0.9409], ["Mg", 0.0351, 0.6323, 0.8187], ["O", 0.6205, 0.6245, 0.6948], ["O", 0.97, 0.6676, 0.9092], ["Mg", 0.8223, 0.9873, 0.9478], ["O", 0.3933, 0.6415, 0.8162], ["O", 0.8783, 0.5117, 0.7336], ["Mg", 0.8433, 0.9941, 0.6454], ["O", 0.6663, 0.9347, 0.7913], ["O", 0.4771, 0.1096, 0.7884], ["O", 0.3319, 0.1732, 0.6327], ["O", 0.8256, 0.1622, 0.6309], ["O", 0.8171, 0.9787, 0.6864], ["Mg", 0.8046, 0.6637, 0.8881], ["Zr", 0.4942, 0.3469, 0.9322], ["Mg", 0.3283, 0.7441, 0.8411], ["O", 0.1391, 0.4771, 0.9015], ["O", 0.2205, 0.0106, 0.8416], ["O", 0.1413, 0.1749, 0.6861], ["Mg", 0.0089, 0.8266, 0.9399]]}, "definitions": "The barrier for holes is the channel's valence edge less the insulator's, and that for electrons is the insulator's conduction edge less the channel's. By our own rule, the glass's valence edge passes over one filled level for every 20 anions, which in oxides usually puts it 0.2 to 0.7 eV under the highest, and with nitrogen can put it further. Its conduction edge passes over up to as many empty levels that are spread over fewer than ten atoms.", "run_times": ["r²SCAN and HSE06 on the channel's crystal (8 atoms): 8 s on 16 vCPUs (Intel Xeon).", "melt, quench and vibrations of the glass with PET-MAD, 6 runs (113 atoms): 1,947 to 2,046 s each on 4 vCPUs (AMD EPYC).", "r²SCAN relaxation of the glass in the DFT code, 6 runs (113 atoms): 136 to 338 s each on 16 vCPUs (AMD EPYC, Intel Xeon).", "levels of the glass in the DFT code, once with HSE06 and twice with dielectric-dependent PBE0, 6 runs (113 atoms): 216 to 600 s each on 16 vCPUs (AMD EPYC, Intel Xeon).", "melt and quench of the insulator on the channel with PET-MAD, 10 runs (288 atoms): 755 to 1,910 s each on 16 vCPUs (AMD EPYC, Intel Xeon).", "r²SCAN relaxation of the stack in the DFT code, 10 runs (384 atoms): 189 to 388 s each on 16 vCPUs (AMD EPYC, Intel Xeon)."]}